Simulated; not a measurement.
{"formula": "GeO2", "space_group": "P2_1/c", "property": "spin–orbit splittings at the band edges", "method": {"name": "r²SCAN with spin–orbit coupling", "program": "dft", "known_error": "In our tests on 11 semiconductors with no atom heavier than tellurium, r²SCAN's split-off energies were typically 5% under the measured ones (in Carrier and Wei, arXiv:cond-mat/0403409), while its gaps are usually too narrow, and its spin splittings have had only one test against measurement (Sakano et al., arXiv:1205.3005)."}, "notes": ["The bands, and so the gap, were made self-consistent with spin–orbit coupling, with no atom moved.", "The crystal has an inversion, which with time reversal keeps every level twofold, so no band's spins are split.", "Coordinates of k are in the reciprocal axes of the conventional cell.", "The remaining notes are on the crystal's structure and ground state.", "The gap in r²SCAN is typically 20 to 30% too narrow, by our tests."], "structure": {"cell": {"a": 7.348, "b": 4.32, "c": 5.321, "beta": 101.96}, "sites": [["Ge", "2a", 0, 0, 0], ["Ge", "4e", 0.3347, 0.0033, 0.7943], ["O", "4e", 0.1111, 0.7157, 0.2648], ["O", "4e", 0.2221, 0.2291, 0.0345], ["O", "4e", 0.4463, 0.7332, 0.5972]], "relaxed_in": "r²SCAN", "starting_structure": "a calculated one from the Open Quantum Materials Database"}, "values": {"r²SCAN_gap_without_the_coupling_eV": 2.86, "r²SCAN_gap_with_the_coupling_eV": 2.86, "valence_top_at": "near k = (0, 0.29, 0)", "conduction_bottom_at": "Γ", "valence_spin_splitting_meV": 0, "valence_spin_splitting_coefficient_α_eV_Å": 0, "conduction_spin_splitting_meV": 0, "conduction_spin_splitting_coefficient_α_eV_Å": 0}, "measured": ["Measured on GeO2 (rutile, P42/mnm): band gap 4.68 eV.", "Measured on GeO2 (rutile, P42/mnm): band gap 4.68 eV (10 K, optical absorption).", "Measured on GeO2 (amorphous): optical gap 5.6 eV (absorption edge, fused glass)."], "ground_state": {"method": "r²SCAN", "program": "dft", "energy_above_hull_meV_per_atom": 29, "magnetic_order": "none"}, "notes_on_the_results": {"notes": ["Without the coupling, neither edge is a threefold level that lies clear of the other bands, so no split-off energy is given.", "The remaining notes are on the crystal's structure and ground state.", "The crystal lies 29 meV per atom above another structure of this formula, one from the Materials Project in space group P4_2/mnm."]}, "run_times": {"this_property": ["r²SCAN+SOC single point with band energies (18 atoms, 60 k-points, with a search for the band edges over many further k-points): 15 s on 16 vCPUs (AMD EPYC)."]}}